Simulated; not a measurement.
{"film": "amorphous GeS₂", "guest": "Cu", "charge": "+1", "method": "Plane-wave PAW DFT in our DFT code, at Γ, in fixed periodic cells with one added atom of the guest. Many starts were proposed by a learned potential, and r²SCAN found every structure here, with a cutoff of 330 eV, coarse grids and a held total spin. Energies are single points at those structures, with a free spin and the program's search for lower electronic states, in r²SCAN, r²SCAN+rVV10 and PBEsol at 570 eV, and in HSE06 and DD-PBE0 at 510 eV. (The cutoffs are smooth, and the program's warnings quote their upper ends, 10% higher.) Another method may prefer another site, spin or path than r²SCAN's. DD-PBE0 is PBE0 with 1/ε∞ of exact exchange, here 0.23. A full shell with a wide gap was tested for a magnetic state only in r²SCAN. There is no spin–orbit coupling, and no thermal or zero-point term. A cell's highest filled and lowest empty Kohn–Sham levels are given where they lie at the guest, shifted for its images, which can put them outside the gap.", "cells": "The film is modelled by 6 periodic cells, with no surface, which were chosen from 10 for a low energy and a wide gap. First a learned NEP potential quenched them from the melt at a median rate of about 0.5 K/ps under 0.3 GPa, and the learned PET-MAD-S 1.6 annealed those. r²SCAN, in an earlier build of our DFT code, then aged each by keeping whichever of over 100 local disturbances lowered it, and r²SCAN+rVV10 relaxed it to zero stress. This record uses 2 of them. ", "check_against_measurements": "This film and charge haven't been checked. In the method's main check, which it missed, singly charged ions' barriers in SiO₂ and As₂Se₃ were about a quarter too low. Six looser comparisons were from 56% too low to 31% too high, and four disputed or doubtful measurements were missed by factors of 2 to 9.", "known_errors": "Cells' barriers scatter by a median 21% of their mean. A missed chain leaves a barrier too high, and a missed site too low. Searched twice as hard from another seed, 11 barriers under 2.8 eV moved by a mean of 7% (37% at worst). Higher ones are usually too high: 11 moved by a mean of 12% (39% at worst), mostly downwards. The RPA, at r²SCAN's structures, differed from 113 full shells' barriers by a mean of 4%, and VASP's r²SCAN from 14 barriers by 1%. In cells four times as large, 9 barriers at charge +1 moved by a mean of 1.4%, and 3 other saddles weren't found again. Real films have rarer and deeper traps, and other defects, than a few small cells do.", "film_alone": {"atoms_in_a_cell": {"Ge": 34, "S": 68}, "density_g_per_cm3": 2.77, "r²SCAN_permittivity_at_Γ_as_a_median_of_three_cells": {"static": 6.29, "optical": 4.33}, "flaws_summed_over_these_cells": {"Ge with 2 bonds": 3, "Ge with 3 bonds": 2}}, "definitions": "A cell's barrier is the highest top on the lowest chain of hops found that takes the guest from its lowest site to a site at least 10 Å away, and counts from the lowest site. The search, in r²SCAN, pulled the guest from the low sites in many directions, ran elastic bands between some of them, converged the saddles that mattered, and relaxed to both sides of each. The other methods were run only at the first site and r²SCAN's one or two highest tops, so they can miss their own highest. It's that atom's own barrier, with no field and no other defect. The charge is the whole cell's, and the barrier has no correction for its images. The film's strain energy is that of its atoms as they stand, with the guest taken away, over the untouched film. Its lasting change compares the last site with the first, each emptied and relaxed. Two of the film's atoms count as bonded up to 0.33 Å over their covalent radii's sum, unless both are Si, Ge, B or P and they share two or more N, O or C neighbours. A bond is listed as broken or made only if their distance also changes by over 0.5 Å, and a metal's contacts with metals, Si or Ge aren't listed.", "this_charge's_mean_energy_over_the_stablest_at_mid-gap_eV": {"r²SCAN": 0.73, "HSE06": 0.61}, "mean_barrier_eV": {"r²SCAN": 0.74, "r²SCAN+rVV10": 0.74, "PBEsol": 0.81, "HSE06": 0.73, "DD-PBE0": 0.74}, "methods_spread_percent_of_r²SCAN's": 11, "methods_agree_on_the_cells'_order": false, "rates": {"about": "log₁₀ of the rate a second of such a move, from each method's mean barrier, with an assumed prefactor of 10¹³ a second, no field, and the film and the charge unchanged. An error of 0.2 eV is 1.5 powers of ten at 400 °C.", "100 °C": {"r²SCAN": 3.0, "r²SCAN+rVV10": 3.0, "PBEsol": 2.1, "HSE06": 3.1, "DD-PBE0": 3.0, "r²SCAN's_slowest_and_fastest_cells": [2.6, 3.3]}, "400 °C": {"r²SCAN": 7.5, "r²SCAN+rVV10": 7.5, "PBEsol": 6.9, "HSE06": 7.5, "DD-PBE0": 7.5, "r²SCAN's_slowest_and_fastest_cells": [7.2, 7.6]}}, "by_cell": {"cell 1": {"search": "150 pulls and 10 bands met 63 sites and 19 converged saddles, in 5,974 force calls, of which the last 3,887 gained little or nothing.", "barrier_eV": {"r²SCAN": 0.77, "r²SCAN+rVV10": 0.76, "PBEsol": 0.77, "HSE06": 0.76, "DD-PBE0": 0.77}, "r²SCAN": {"lowest_site": {"film's_bonds_changed": "none", "neighbours_Å": "S 2.20, S 2.22, S 2.24", "guest's_Bader_charge_e": 0.55, "cell's_moment_μB": 0, "film's_strain_energy_eV": 0.27, "atoms_within_3.6_Å_of_the_guest_xyz": "S -1.29 1.34 -1.18; S 0.43 0.62 2.09; S 0.93 -1.76 -1.03; Ge -0.26 -1.32 3.10; S -1.21 -2.72 1.67; Ge 0.39 -3.51 0.35"}, "highest_top": {"distance_from_the_lowest_site_Å": 6.4, "film's_bonds_changed_since_then": "none", "neighbours_Å": "S 2.28, S 2.30, S 2.46, S 2.53", "guest's_Bader_charge_e": 0.61, "cell's_moment_μB": 0, "film's_strain_energy_eV": 0.32, "atoms_within_3.6_Å_of_the_guest_xyz": "S -1.50 -1.34 -1.07; S -1.14 0.76 1.85; S 1.30 0.67 -1.98; S 2.39 -0.49 0.65; Ge 2.51 -1.18 -1.51; S -1.75 2.46 -1.66"}, "hops": [{"top_eV": 0.63, "neighbours_at_the_top_Å": "S 2.18, S 2.19, S 2.92", "next_site_eV": 0.39, "neighbours_there_Å": "S 2.21, S 2.26, S 2.31", "guest_moves_Å": 3.9, "film's_largest_move_Å": 0.3}, {"top_eV": 0.67, "neighbours_at_the_top_Å": "S 2.28, S 2.43, S 2.44, S 2.81, S 2.88", "next_site_eV": 0.33, "neighbours_there_Å": "S 2.17, S 2.27, S 2.32", "guest_moves_Å": 2.5, "film's_largest_move_Å": 0.4, "lesser_sites_passed": 1}, {"top_eV": 0.59, "neighbours_at_the_top_Å": "S 2.26, S 2.26, S 2.38", "next_site_eV": 0.48, "neighbours_there_Å": "S 2.29, S 2.30, S 2.31, S 2.57", "guest_moves_Å": 2.0, "film's_largest_move_Å": 0.3}, {"top_eV": 0.77, "neighbours_at_the_top_Å": "S 2.28, S 2.30, S 2.46, S 2.53", "next_site_eV": 0.21, "neighbours_there_Å": "S 2.20, S 2.23, S 2.25", "guest_moves_Å": 2.9, "film's_largest_move_Å": 0.4}, {"top_eV": 0.71, "neighbours_at_the_top_Å": "S 2.18, S 2.19, S 2.79, Ge 2.81, S 2.95", "next_site_eV": 0.06, "neighbours_there_Å": "S 2.26, S 2.29, S 2.30, S 2.52", "guest_moves_Å": 4.2, "film's_largest_move_Å": 0.2}, {"top_eV": 0.66, "neighbours_at_the_top_Å": "S 2.24, S 2.29, S 2.38", "next_site_eV": 0.35, "neighbours_there_Å": "S 2.22, S 2.26, S 2.29", "guest_moves_Å": 3.7, "film's_largest_move_Å": 0.2}], "film's_bonds_changed_at_the_end": "none", "lasting_change_in_the_film_eV": 0.0}}, "cell 2": {"search": "217 pulls and 17 bands met 81 sites and 27 converged saddles, in 8,822 force calls, of which the last 3,850 gained little or nothing.", "barrier_eV": {"r²SCAN": 0.72, "r²SCAN+rVV10": 0.73, "PBEsol": 0.85, "HSE06": 0.7, "DD-PBE0": 0.7}, "r²SCAN": {"lowest_site": {"film's_bonds_changed": {"made": {"Ge–S": 1}}, "neighbours_Å": "S 2.19, S 2.20, S 2.21", "guest's_Bader_charge_e": 0.54, "cell's_moment_μB": 0, "film's_strain_energy_eV": 0.37, "atoms_within_3.6_Å_of_the_guest_xyz": "S -1.47 1.41 -0.81; S 2.08 0.68 0.28; S -0.35 -2.18 0.17; Ge -0.46 -2.23 -2.04; S 1.24 -1.07 -3.08"}, "highest_top": {"distance_from_the_lowest_site_Å": 4.2, "film's_bonds_changed_since_then": {"broken": {"Ge–S": 1}}, "neighbours_Å": "S 2.19, S 2.26, S 2.44", "guest's_Bader_charge_e": 0.59, "cell's_moment_μB": 0, "film's_strain_energy_eV": 0.34, "atoms_within_3.6_Å_of_the_guest_xyz": "S -1.80 0.32 -1.20; S 1.49 -1.18 1.24; S 1.77 1.66 -0.25; Ge 2.63 0.73 1.63"}, "hops": [{"top_eV": 0.62, "neighbours_at_the_top_Å": "S 2.19, S 2.19, S 2.80", "next_site_eV": 0.52, "neighbours_there_Å": "S 2.14, S 2.15", "guest_moves_Å": 3.3, "film's_largest_move_Å": 0.9, "lesser_sites_passed": 2}, {"top_eV": 0.72, "neighbours_at_the_top_Å": "S 2.19, S 2.26, S 2.44", "next_site_eV": 0.12, "neighbours_there_Å": "S 2.18, S 2.22, S 2.29", "guest_moves_Å": 3.4, "film's_largest_move_Å": 0.3, "lesser_sites_passed": 2}, {"top_eV": 0.6, "neighbours_at_the_top_Å": "S 2.22, S 2.25, S 2.83, S 2.91", "next_site_eV": 0.38, "neighbours_there_Å": "S 2.33, S 2.33, S 2.42, S 2.45", "guest_moves_Å": 3.0, "film's_largest_move_Å": 0.8, "lesser_sites_passed": 1}, {"top_eV": 0.57, "neighbours_at_the_top_Å": "S 2.27, S 2.38, S 2.51, S 2.64", "next_site_eV": 0.27, "neighbours_there_Å": "S 2.26, S 2.37, S 2.38, S 2.45", "guest_moves_Å": 2.1, "film's_largest_move_Å": 0.9}, {"top_eV": 0.37, "neighbours_at_the_top_Å": "S 2.27, S 2.30, S 2.30", "next_site_eV": 0.17, "neighbours_there_Å": "S 2.21, S 2.21, S 2.25", "guest_moves_Å": 2.1, "film's_largest_move_Å": 0.5, "lesser_sites_passed": 1}, {"top_eV": 0.69, "neighbours_at_the_top_Å": "S 2.24, S 2.26, S 2.58, S 2.80, S 2.81", "next_site_eV": 0.4, "neighbours_there_Å": "S 2.19, S 2.21, S 2.23", "guest_moves_Å": 2.9, "film's_largest_move_Å": 0.3}], "film's_bonds_changed_at_the_end": {"broken": {"Ge–S": 1}}, "lasting_change_in_the_film_eV": -0.05}}}, "doubts": ["Some of these results are doubtful; see the notes after them."], "notes_on_the_results": {"doubts": ["At the lowest site in cell 2, the guest binds to or undoes a flaw of the cell's own (Ge with 3 bonds), which may hold some of the charge, and may be rarer in a real film."]}, "run_times": ["further relaxations at one charge, in r²SCAN at the searches' cutoff, in our DFT code, 2 runs (103 atoms): 79 to 92 s each on one H200.", "a stretch of the search for hops, in r²SCAN at the searches' cutoff, in our DFT code, 2 runs (103 atoms): 749 to 1,127 s each on one H200.", "bands that could complete a lower chain, in r²SCAN at the searches' cutoff, in our DFT code, 2 runs (103 atoms): 25 to 26 s each on one H100.", "single points in r²SCAN, with the search for lower states, in our DFT code, 7 runs (102 to 103 atoms): 124 to 943 s each on 8 vCPUs (AMD EPYC).", "single points in r²SCAN, then r²SCAN+rVV10, then PBEsol, with the search for lower states, in our DFT code, 6 runs (103 atoms): 217 to 563 s each on 8 vCPUs (AMD EPYC).", "single points in HSE06, then DD-PBE0, with the search for lower states, in our DFT code, 6 runs (103 atoms): 20 to 42 s each on one H200.", "relaxations of the film with the guest taken out, in r²SCAN at the searches' cutoff, in our DFT code, 2 runs (102 atoms): 345 to 418 s each on 4 vCPUs (AMD EPYC)."]}